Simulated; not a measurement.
{"formula": "V4GaGeN2", "space_group": "P-6m2", "property": "orbital make-up of the electronic states", "method": {"name": "r²SCAN, with Löwdin's projections of the states", "program": "our DFT code", "known_error": "In our tests on 61 crystals, our DFT code and VASP agreed within 0.05 eV on a centre and 1 point on a share nine times in ten, but another choice of orbitals often changes a share by 10 to 60% of itself, and typically moves a centre by 0.1 eV, or by 0.3 for an early metal's d and 0.7 for a metal's p."}, "notes": ["Our DFT code projects the states on free atoms' orbitals, made orthogonal by Löwdin's method, and our own script averages over energy, so counts and shares are approximate.", "A shell's centre is the mean energy of the middle 80% of its filled states, over all its element's atoms, and its marks are the means around their 10% and 90% points. Its count includes its share of the bonds, so a formally empty shell has one too.", "What a shell has below the lowest energy that is counted, as in the 2s bands of N, O and F, is left out, so its count can be short.", "Energies are from the Fermi level, and states are counted down to −12 eV, or −17 for Ga 4s and Ge 4s. A shell may have gaps between its marks, so its centre is a mean and needn't be a level. Weight in a distant band can pull a mark far out, and the centre too.", "Densities of states are of both spins, and are converged to about 5%, except beside narrow peaks and in dips. Those at the Fermi level are averaged over about 0.1 eV, so beside a steep edge they take in its tail.", "The rest of the states lies in shells that aren't named, such as most elements' outer s, or in no orbital, as between the atoms. Most metals' empty p shells aren't projected on, so their neighbours' counts and shares take in part of that weight.", "The remaining notes are on the crystal's structure and ground state.", "r²SCAN can give a metal moments that are too large, or that the real one lacks, and can choose the wrong order."], "structure": {"cell": {"a": 2.967, "c": 12.403}, "sites": [["V", "2g", 0, 0, 0.3371], ["V", "2h", "1/3", "2/3", 0.1684], ["Ga", "1a", 0, 0, 0], ["Ge", "1d", "1/3", "2/3", 0.5], ["N", "2i", "2/3", "1/3", 0.2525]], "relaxed_in": "r²SCAN", "starting_structure": "a calculated one from the Open Quantum Materials Database"}, "values": {"filled_shells": {"V 3d": {"electrons_per_atom": 3.8, "centre_eV": -2.6, "lower_mark_eV": -6.6, "upper_mark_eV": -0.4}, "Ga 4s": {"electrons_per_atom": 1.2, "centre_eV": -6.6, "lower_mark_eV": -9.7, "upper_mark_eV": -3.2}, "Ga 4p": {"electrons_per_atom": 2.3, "centre_eV": -3.38, "lower_mark_eV": -7.9, "upper_mark_eV": -1.3}, "Ge 4s": {"electrons_per_atom": 1.5, "centre_eV": -9.2, "lower_mark_eV": -12.0, "upper_mark_eV": -4.8}, "Ge 4p": {"electrons_per_atom": 2.9, "centre_eV": -3.94, "lower_mark_eV": -8.5, "upper_mark_eV": -1.5}, "N 2p": {"electrons_per_atom": 4.1, "centre_eV": -6.4, "lower_mark_eV": -7.6, "upper_mark_eV": -5.0}}, "states_at_the_fermi_level_per_eV_per_atom": 0.51, "mean_states_per_eV_per_atom_in_ranges_from_the_fermi_level": {"−1.5 to 0 eV": 0.54, "−0.3 to 0 eV": 0.59, "0 to 0.3 eV": 0.58, "0 to 1.5 eV": 0.75}, "shares_at_the_fermi_level_percent": {"V 3d": 85, "Ge 4p": 4, "N 2p": 4, "Ga 4p": 3, "Ga 4s": 1, "Ge 4s": 1, "the rest": 3}, "states_at_the_fermi_level_per_eV_per_atom_of_its_element": {"V 3d": 0.86, "Ga 4s": 0.025, "Ga 4p": 0.14, "Ge 4s": 0.022, "Ge 4p": 0.16, "N 2p": 0.074}}, "ground_state": {"method": "r²SCAN", "program": "our DFT code", "energy_above_hull_meV_per_atom": 45, "magnetic_order": "ferrimagnetic"}, "notes_on_the_results": {"notes": ["Within 1.5 eV of the Fermi level the density of states, per eV and atom and averaged over about 0.1 eV, is highest (1.32) at the upper end of that range. Within 1.5 eV of the Fermi level it is lowest (0.27) at the lower end of that range."]}, "run_times": {"this_property": ["Our DFT code, r²SCAN single point with density of states (8 atoms, 588 k-points, 3,750-point k-mesh for the density of states, spin-polarised): 40 s on 16 vCPUs (AMD EPYC)."]}}